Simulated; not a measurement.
{"formula": "LaBi4Fe5O15", "space_group": "P1", "property": "refractive index and optical absorption", "method": {"name": "r²SCAN+U by independent particles, moved to HSE06's gap, without excitons, local fields, phonons or spin–orbit coupling", "program": "dft", "known_error": "We have no test on magnets, and in our tests on 54 other crystals with direct gaps over 1.2 eV, it missed the refractive index measured below the gap by 3% on average."}, "notes": ["In a magnet one shift for all transitions is crude, and those within an ion's own shell, which colour many such crystals, are missing. If p, d or f levels of Bi form a band edge, spin–orbit coupling mixes them, which can brighten a weak or forbidden transition, though not one that parity forbids. r²SCAN+U misplaces the f levels of La, so the transitions from or to them are unreliable.", "Spin–orbit coupling, which is left out, narrows the band gap by an estimated 0.10 eV, and may move the onsets by as much.", "The onsets share the error of HSE06's gap. In our tests on 44 magnetic insulators of 3d metals, HSE06 missed the measured gap, mostly an edge of absorption, by 0.7 eV on average, and was usually too wide.", "Coordinates of k are in the reciprocal axes of the conventional cell.", "The remaining notes are on the crystal's structure and ground state.", "In our tests on oxides, the gap in r²SCAN with a U missed measured ones by 0.5 eV on average, and was about as often too wide as too narrow.", "r²SCAN+U can choose the wrong magnetic order, or give one to a crystal that really has none."], "values": {"refractive_index_at_long_wavelengths": 2.43, "electronic_permittivity": 5.93, "refractive_index_at_589_nm": 2.56, "refractive_index_at_589_nm_by_polarisation": {"at 35° from b": 2.49, "at 37° from a": 2.59, "at 38° from c": 2.6}, "birefringence_at_long_wavelengths": 0.086, "birefringence_at_589_nm": 0.109, "abbe_number": 14, "onset_of_direct_absorption_at_1_per_μm_eV": 3.47, "onset_above_band_gap_eV": 0.16, "onset_of_direct_absorption_at_10_per_μm_eV": 3.65, "direct_absorption_at_589_nm_per_μm": 0, "efficiency_of_an_ideal_solar_cell_0.5_μm_thick_by_direct_absorption_percent": 1.4}, "structure": {"cell": {"a": 5.581, "b": 5.618, "c": 23.054, "alpha": 83.11, "beta": 89.95, "gamma": 60.25}, "sites": [["La", "1a", -0.005, 0.0124, 0], ["La", "1a", 0.3921, 0.2178, 0.1974], ["Bi", "1a", 0.1249, 0.759, 0.3022], ["Bi", "1a", 0.2207, 0.555, 0.6015], ["Bi", "1a", 0.3164, 0.3595, 0.9023], ["Bi", "1a", 0.5235, 0.9552, 0.5014], ["Bi", "1a", 0.6234, 0.7539, 0.8025], ["Bi", "1a", 0.7186, 0.5631, 0.103], ["Bi", "1a", 0.822, 0.3551, 0.401], ["Bi", "1a", 0.9228, 0.1555, 0.7014], ["Fe", "1a", 0.0378, 0.9291, 0.1471], ["Fe", "1a", 0.1339, 0.7336, 0.4463], ["Fe", "1a", 0.2323, 0.5342, 0.7465], ["Fe", "1a", 0.3264, 0.348, 0.0456], ["Fe", "1a", 0.4329, 0.1308, 0.3456], ["Fe", "1a", 0.5328, 0.9335, 0.6465], ["Fe", "1a", 0.635, 0.7318, 0.9475], ["Fe", "1a", 0.7267, 0.5525, 0.2464], ["Fe", "1a", 0.8323, 0.3336, 0.5462], ["Fe", "1a", 0.9318, 0.133, 0.846], ["O", "1a", 0.0149, 0.5396, 0.9809], ["O", "1a", 0.0325, 0.3952, 0.3081], ["O", "1a", 0.0698, 0.4011, 0.8091], ["O", "1a", 0.1006, 0.6617, 0.0929], ["O", "1a", 0.1235, 0.1652, 0.0819], ["O", "1a", 0.1273, 0.8818, 0.7893], ["O", "1a", 0.2099, 0.1753, 0.5816], ["O", "1a", 0.2252, 0.005, 0.9096], ["O", "1a", 0.2711, -0.0004, 0.4087], ["O", "1a", 0.2895, 0.2821, 0.6895], ["O", "1a", 0.3118, 0.7756, 0.6814], ["O", "1a", 0.3273, 0.482, 0.3891], ["O", "1a", 0.4195, 0.7478, 0.1797], ["O", "1a", 0.4289, 0.5998, 0.5088], ["O", "1a", 0.4918, 0.8772, 0.2897], ["O", "1a", 0.4863, 0.5787, 0.0076], ["O", "1a", 0.5116, 0.3759, 0.2802], ["O", "1a", 0.5327, 0.0741, 0.99], ["O", "1a", 0.6102, 0.3757, 0.7818], ["O", "1a", 0.6351, 0.1952, 0.1079], ["O", "1a", 0.6704, 0.1995, 0.6088], ["O", "1a", 0.6933, 0.4761, 0.8905], ["O", "1a", 0.7216, 0.9702, 0.8832], ["O", "1a", 0.7266, 0.6815, 0.5895], ["O", "1a", 0.81, 0.9768, 0.3813], ["O", "1a", 0.8263, 0.8005, 0.7094], ["O", "1a", 0.8907, 0.082, 0.4892], ["O", "1a", 0.8968, 0.7751, 0.2086], ["O", "1a", 0.9136, 0.5759, 0.4815], ["O", "1a", 0.929, 0.2787, 0.1891]], "relaxed_in": "r²SCAN+U (U = 2.5 eV on Fe)", "starting_structure": "a calculated one from the Materials Project"}, "ground_state": {"method": "r²SCAN+U", "program": "dft", "energy_above_hull_meV_per_atom": 9, "magnetic_order": "ferrimagnetic"}, "notes_on_the_results": {"notes": ["Every transition is moved up by 0.81 eV, which makes the least direct gap 3.34 eV, as in HSE06. The band gap in HSE06 is 3.31 eV, and without phonons nothing is absorbed between the two. The calculated cell is nearly 5 copies of a smaller one, whose bands it folds together, so the least direct gap here may be an indirect gap of that smaller cell.", "The transition across r²SCAN+U's least direct gap, at the zone-boundary point k = (0, 0.5, 0.5) in this cell's folded zone, is weak: its Kane energy 2|p|²/m is 0.02 eV, as a mean over polarisations. That is summed over the 2 transitions within about 0.03 eV of the lowest. The first transition at that point whose mean Kane energy is 1 eV or more lies 0.52 eV higher.", "The polarisations' onsets lie close together: their spread, from where one reaches 1 per μm to where all do, is 0.01 eV.", "Up to 10 eV, the mean ε₂, smoothed by 0.1 eV, has peaks of 8.4 at 5.3 eV and 7.4 at 7.2 eV.", "The remaining notes are on the crystal's structure and ground state.", "Its opposed Fe moments are equal, as in an antiferromagnet, and it counts as ferrimagnetic only because no symmetry relates their sites."]}, "run_times": {"this_property": ["HSE06 single point with band energies (50 atoms, 16 k-points, bands at 6 k-points, spin-polarised): 4.2 min on 32 vCPUs (AMD EPYC).", "r²SCAN+U single point with independent-particle optics (50 atoms, 70 k-points, 453 bands, k·p interpolation between the k-points, spin-polarised): 16 min on 16 vCPUs (Intel Xeon).", "r²SCAN+U single point with independent-particle optics (50 atoms, 70 k-points, 1 k-point for the optics, 149 empty bands, spin-polarised): 45 min on 16 vCPUs (AMD EPYC).", "Together these used 18 vCPU-hours."]}}